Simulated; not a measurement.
{"formula": "KBa2ReO6", "space_group": "P2_1/c", "property": "refractive index and optical absorption", "method": {"name": "r²SCAN by independent particles, moved to HSE06's gap, without excitons, local fields, phonons or spin–orbit coupling", "program": "dft", "known_error": "In our tests on 54 crystals with direct gaps over 1.2 eV, it missed the refractive index measured below the gap by 3% on average, while Abbe numbers were about a quarter too high, and absorption near the edge was often only half the measured."}, "notes": ["If p, d or f levels of Re form a band edge, spin–orbit coupling mixes them, which can brighten a weak or forbidden transition, though not one that parity forbids, and can shrink the spread between polarisations.", "The onsets share the error of HSE06's gap. In our tests on 25 oxides of early transition metals to which it gave 2 to 4 eV, HSE06 missed the measured gap, mostly an edge of absorption, by 0.4 eV on average, and was usually too wide.", "The remaining notes are on the crystal's structure and ground state.", "The gap in r²SCAN is typically 20 to 30% too narrow, by our tests."], "caution": "Some of these results are doubtful; see the notes after them.", "structure": {"cell": {"a": 6.038, "b": 6.267, "c": 10.525, "beta": 125.02}, "sites": [["K", "2a", 0, 0, 0], ["Ba", "4e", 0.2365, 0.0474, 0.7469], ["Re", "2d", 0.5, 0, 0.5], ["O", "4e", 0.2099, 0.1667, 0.4637], ["O", "4e", 0.2853, 0.747, 0.9459], ["O", "4e", 0.3767, 0.0369, 0.2919]], "relaxed_in": "r²SCAN", "starting_structure": "a calculated one from the Alexandria database"}, "values": {"refractive_index_at_long_wavelengths": 2.08, "electronic_permittivity": 4.34, "refractive_index_at_589_nm": 2.17, "refractive_index_at_589_nm_by_polarisation": {"at 9° from c": 2.16, "along b": 2.18, "nearly perpendicular to the bc plane": 2.18}, "birefringence_at_long_wavelengths": 0.02, "birefringence_at_589_nm": 0.023, "abbe_number": 16, "onset_of_direct_absorption_at_1_per_μm_eV": 3.83, "onset_above_band_gap_eV": 0.32, "onset_of_direct_absorption_at_10_per_μm_eV": 4.11, "direct_absorption_at_589_nm_per_μm": 0, "efficiency_of_an_ideal_solar_cell_0.5_μm_thick_by_direct_absorption_percent": 0.3}, "ground_state": {"method": "r²SCAN", "program": "dft", "energy_above_hull_meV_per_atom": 0, "magnetic_order": "none"}, "notes_on_the_results": {"notes": ["Every transition is moved up by 0.98 eV, which makes the least direct gap 3.60 eV, as in HSE06. The band gap in HSE06 is 3.51 eV, and without phonons nothing is absorbed between the two.", "The transition across r²SCAN's least direct gap, at Γ, is forbidden or nearly so: its Kane energy 2|p|²/m is under 0.01 eV. The first transition at that point whose mean Kane energy is 1 eV or more lies 1.09 eV higher.", "Some polarisation reaches 1 per μm at 3.80 eV, and at 3.90 eV all of them do, a spread of 0.11 eV. The first polarisation lies at 7° from c and the last nearly perpendicular to the bc plane, 87° apart.", "Up to 11 eV, the mean ε₂, smoothed by 0.1 eV, has peaks of 9.6 at 4.9 eV, 3.3 at 6.1 eV and 4.4 at 9.9 eV.", "Spin–orbit coupling, which is left out, narrows the least direct gap by 0.06 eV, and may move the onsets by as much."]}, "run_times": {"this_property": ["HSE06 single point with band energies (20 atoms, 36 k-points, bands at 8 k-points): 88 s on 16 vCPUs (Intel Xeon).", "r²SCAN single point with independent-particle optics (20 atoms, 60 k-points, 177 bands, k·p interpolation between the k-points): 83 s on 4 vCPUs (Intel Xeon).", "r²SCAN single point with independent-particle optics (20 atoms, 60 k-points, 1 k-point for the optics, 64 empty bands): 39 s on 4 vCPUs (Intel Xeon).", "Together these used 32 vCPU-minutes."]}}